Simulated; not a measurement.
{"formula": "Na2AgOsCl8", "space_group": "P2/m", "property": "magnetic ground state among collinear orders", "method": {"name": "r²SCAN+rVV10", "program": "dft", "known_error": "On insulators without a U in our tests, it told rightly whether a magnet has a net moment or is an antiferromagnet in 124 of 135, missed measured ordered moments by 0.4 μB on average, and gave an order to 9 of 22 that really have none. Its competing phases and elements may have used any of our builds. Put on one zero, their energies agreed within 0.13 meV per atom in nine of ten, but about one magnetic run in fifty ended in another state."}, "notes": ["The moments are spins alone, and a site's is that within a sphere whose radius is about 0.4 of its atom's shortest bond. That holds only a third to three quarters of a 4d or 5d ion's spin.", "A label such as Cl2 counts that element's sites, in the structure's order.", "The values with spin–orbit coupling rest on a further run, with no atom moved and the spins started along c. All the others leave it out.", "The ground state's two gaps alone don't show whether spin–orbit coupling has inverted the bands.", "Without a U, the gap in r²SCAN+rVV10 of a compound with moments on an open d shell can be several times too narrow.", "The magnetic orders were compared without spin–orbit coupling, which is strong on Os, and can change which is lowest."], "caution": "Some of these results are doubtful; see the notes after them.", "values": {"magnetic_order": "antiferromagnetic", "kind_of_order_is_decided_in_this_method": true, "net_moment_μB_per_formula_unit": 0.0, "site_moments_μB": {"Os": [1.37, -1.37], "Cl2": [0.07, -0.07], "Cl3": [0.09, -0.09]}, "with_spin_orbit": {"sizes_of_spin_moments_μB": {"Os": 1.29}}, "without_it_on_the_same_k_points": {"sizes_of_spin_moments_μB": {"Os": 1.37}}, "list_of_orders": [{"order": "the ground state's order (spins opposed in all of the Os–Os pairs at 5.84 Å, none at 6.15 Å and all at 8.10 Å)", "energy_meV_per_magnetic_atom": -31}, {"order": "spins opposed in all of the Os–Os pairs at 5.84 Å, all at 6.15 Å and all at 8.10 Å", "energy_meV_per_magnetic_atom": -29}, {"order": "spins opposed in none of the Os–Os pairs at 5.84 Å, all at 6.15 Å and all at 8.10 Å", "energy_meV_per_magnetic_atom": -23}, {"order": "spins opposed in all of the Os–Os pairs at 5.84 Å, all at 6.15 Å and none at 8.10 Å", "energy_meV_per_magnetic_atom": -21}, {"order": "parallel spins", "energy_meV_per_magnetic_atom": 0}]}, "structure": {"cell": {"a": 5.791, "b": 8.15, "c": 6.169, "beta": 93.08}, "sites": [["Na", "2i", 0, 0.2432, 0], ["Ag", "1g", 0.5, 0, 0.5], ["Os", "1h", 0.5, 0.5, 0.5], ["Cl", "2m", 0.2393, 0, 0.1858], ["Cl", "2n", 0.2678, 0.5, 0.1813], ["Cl", "4o", 0.2755, 0.2949, 0.6392]], "relaxed_in": "r²SCAN+rVV10", "starting_structure": "a calculated one from the Alexandria database"}, "ground_state": {"method": "r²SCAN+rVV10", "program": "dft", "energy_above_hull_meV_per_atom": 52}, "notes_on_the_results": {"notes": ["By their coarse meshes of k-points, the list's energies can be several meV off.", "Spins are opposed in all of the Os–Os pairs at 5.79 Å and in none at 6.17 Å. The spins form alternating (110) layers, 4.7 Å apart.", "This is the lowest state found from 13 collinear starts. The list's distances and energies, per Os, are from rougher runs with fewer k-points, on the structure relaxed from parallel spins. With the two compared states relaxed and with the full k-points, this state lies 28 meV per Os below parallel spins. The list leaves out further states, from −20 up."]}}